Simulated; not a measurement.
{"property": "adsorption energy", "adsorbate": "HBr", "adsorbate_name": "hydrogen bromide", "adsorbate_formula": "HBr", "surface": "bare Pt(111)", "series": ["Adsorption of the hydrides of Ge, As, Se and Br on bare Pt(111), changing the element", "Adsorption of the hydrogen halides on bare Pt(111), changing the halogen", "Adsorption of HBr on the close-packed faces of bare metals, changing the metal"], "definition": "The energy of the slab with one adsorbate, less those of the relaxed clean slab and the free adsorbate, so that a negative one means binding. It has no zero-point, thermal or spin–orbit term.", "method": "Plane-wave PAW DFT, with a dipole correction and Gaussian smearing of 0.2 eV, extrapolated to none. r²SCAN+rVV10 relaxed the slabs at a cutoff of 570 eV with a Γ-centred 3×3 mesh. rev-vdW-DF2, vdW-DF2 and RPBE each relaxed the lowest structure and its references again, with no search of its own (so a looser form may be lower in it) and with the slab scaled to its own lattice, at 510 eV (570 for vdW-DF2). The free adsorbate is in a box, at Γ with 0.01 eV of smearing. The DFT code's cutoffs are the middle of a smooth edge, and its single points have its search for lower electronic states. The slab's runs have no spin.", "slab": "The slab was cut from the bulk crystal, with 4 atomic layers. The lowest 2 are held at the bulk's places. Its cell has 64 Pt, and one adsorbate on one side, which is 0.94 per nm².", "search": "The learned potential PET-MAD with D3 and another learned potential proposed poses from 208 starts and 24 further moves. DFT took a few steps in 19 trials, and went on to relax 13. The search was for the whole molecule, and didn't look for its reactions, whose products may lie much lower. Starts were put in contact, so a barrier may lie between the gas and a structure here.", "known_errors": "Against 21 measured energies of atoms, CH₃, CO and NO on late transition metals, most at a higher coverage than ours, r²SCAN+rVV10 failed our check. It missed them by 0.55 eV on average (23% of their mean), always binding too strongly, and changes between like cases by 0.14 eV (38%). The other methods' errors in the energies were 20% in rev-vdW-DF2, 8% in vdW-DF2 and 8% in RPBE. For CO and NO alone r²SCAN+rVV10's error was 51%, and it put CO on another site on 4 of 5 metals where it is measured on top. None of those adsorbates had Br. Against the RPA on its own structures, on Cu, Ru, Mo and TiN, r²SCAN+rVV10 bound molecules more strongly by 0.42 eV on average (44%, in 38 cases), and atoms and radicals by 0.45 eV (12%, in 17). rev-vdW-DF2 did so by 21% and 13%. In 70 random cases, two searches that were at least as thorough as this one differed by over 0.05 eV in five (by up to 1.2 eV, or about 50%), and in a sixth only one of them found a minimum with the molecule whole. So a lower structure is missed in a few per cent or more. In 25 cases, 1.3 to 2 times the area moved the energy by 0.02 eV on average (1%), and 0.19 at most. On ten metallic faces two more held layers moved CO's and O's energies by 0.06 eV on average (2%), and by 0.13 at most.", "notes": ["The energies here count from the unsheared slab, with the crystal's own stacking."], "outcome": "No start stayed whole through DFT's relaxation and the tests for a saddle or a lower electronic state, so there is no value for the whole adsorbate. The rest is for the lowest product of those starts or of the same at other sites, which needn't be the lowest that there is.", "energy_of_that_product_eV": {"r²SCAN+rVV10": -1.81, "rev-vdW-DF2": -1.52, "vdW-DF2": -1.18, "RPBE": -0.9}, "agreement": "The 4 functionals agree on the sign. They span 0.91 eV, or 50% of r²SCAN+rVV10's value.", "in_r²SCAN+rVV10": {"geometry": {"about": "A bond here is a distance within 0.4 Å of the sum of two covalent radii, or 0.3 Å with H.", "binding": "It is split into Br (bonded to the surface's Pt) and H (bonded to the surface's Pt). Within the adsorbate 1 Br–H bond opened.", "bonds_to_the_surface": {"adsorbate H to surface Pt": {"ang": [1.54], "bond_index_ICOBI": [0.65]}, "adsorbate Br to surface Pt": {"ang": [2.57, 2.57, 2.58], "bond_index_ICOBI": [0.26, 0.26, 0.25]}}, "height_of_its_lowest_Br_over_the_outermost_Pt_ang": 1.9, "largest_move_in_the_slab_but_for_H_ang": {"Pt": 0.16}, "shortest_distance_to_its_periodic_images_ang": 6.91}, "rVV10's_term_within_the_whole_eV": -0.29, "bader_charges_e": {"net_on_the_adsorbate's_atoms": -0.12, "at_its_closest_bonds_before_and_after": {"adsorbate H": [0.13, 0.04], "adsorbate Br": [-0.13, -0.15], "surface Pt": [-0.05, -0.01]}}, "dipole_of_the_free_adsorbate_debye": 0.83, "work_function_clean_and_covered_eV": [5.82, 5.49], "d_band_centre_of_the_clean_site_from_the_fermi_level_eV": {"Pt": -2.36}, "other_relaxed_structures": [{"binding": "It is split into Br (bonded to the surface's Pt) and H (bonded to the surface's Pt). Within the adsorbate 1 Br–H bond opened.", "energy_from_the_same_zero_eV": -1.78}], "structure": {"about": "In Å, from the slab's nearest atom, with z along the outward normal.", "cell_ang": [[11.102, 0.0, 0.0], [-5.551, 9.615, 0.0], [0.0, 0.0, 24.0]], "adsorbate": ["Br -4.20 -0.81 1.76", "H 0.05 -0.01 1.54"], "nearest_atoms_of_the_slab": ["Pt 0.00 0.00 0.00", "Pt -4.20 -2.53 -0.15", "Pt -2.71 0.06 -0.16", "Pt -5.69 0.06 -0.16", "Pt 2.70 0.01 -0.15", "Pt 1.35 -2.42 -0.15", "Pt 1.35 2.41 -0.14", "Pt -1.39 -2.44 -0.19", "Pt -1.41 2.45 -0.14", "Pt -7.01 -2.42 -0.19", "Pt -4.20 2.45 -0.19"]}}, "as_the_other_functionals_relaxed_it": {"rev-vdW-DF2": {"lattice_longer_by_percent": 0.7, "bond_from_its_H_to_Pt_ang": 1.56}, "vdW-DF2": {"lattice_longer_by_percent": 4.9, "bond_from_its_H_to_Pt_ang": 1.56}, "RPBE": {"lattice_longer_by_percent": 1.7, "bond_from_its_H_to_Pt_ang": 1.55}}, "orbital_levels_from_the_vacuum_eV": {"about": "An empty level within 1.2 eV of the vacuum is left out.", "r²SCAN+rVV10": {"free_adsorbate": {"highest_filled": -7.74}}}, "runs_below": "They are those on the slab with its adsorbate, and any that ran out of memory. The references' had like inputs, and are left out with their warnings. The first steps were stopped after six on purpose, which the DFT code can call a failure.", "run_times": ["relaxations with a learned potential, and not DFT (66 atoms): 17 s on one shared H100.", "search for poses with the learned potential PET-MAD-S 1.6.0 and D3 (66 atoms): 544 s on 16 vCPUs (AMD EPYC).", "r²SCAN+rVV10 first steps from several poses in the DFT code, 6 runs (66 atoms): 669 to 2,096 s each on 8 vCPUs (AMD EPYC).", "r²SCAN+rVV10 relaxation, 13 runs (66 atoms): 464 to 1,643 s each on 8 vCPUs (AMD EPYC).", "r²SCAN+rVV10 forces at displaced structures, for vibrations, in the DFT code (66 atoms): 4,244 s on 8 vCPUs (AMD EPYC).", "r²SCAN+rVV10 single point, 2 runs (66 atoms): 343 to 1,075 s each on 8 vCPUs (AMD EPYC).", "rev-vdW-DF2 relaxation (66 atoms): 238 s on 8 vCPUs (AMD EPYC).", "rev-vdW-DF2 single point (66 atoms): 128 s on 8 vCPUs (AMD EPYC).", "vdW-DF2 relaxation (66 atoms): 294 s on 8 vCPUs (AMD EPYC).", "vdW-DF2 single point (66 atoms): 134 s on 8 vCPUs (AMD EPYC).", "RPBE relaxation (66 atoms): 223 s on 8 vCPUs (AMD EPYC).", "RPBE single point (66 atoms): 134 s on 8 vCPUs (AMD EPYC)."]}